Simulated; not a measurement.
{"formula": "CaAg2Au8", "space_group": "C2/m", "property": "orbital make-up of the electronic states", "method": {"name": "r²SCAN, with Löwdin's projections of the states", "program": "our DFT code", "known_error": "In our tests on 61 crystals, our DFT code and VASP agreed within 0.05 eV on a centre and 1 point on a share nine times in ten, but another choice of orbitals often changes a share by 10 to 60% of itself, and typically moves a centre by 0.1 eV, or by 0.3 for an early metal's d and 0.7 for a metal's p."}, "notes": ["Our DFT code projects the states on free atoms' orbitals, made orthogonal by Löwdin's method, and our own script averages over energy, so counts and shares are approximate.", "A shell's centre is the mean energy of the middle 80% of its filled states, over all its element's atoms, and its marks are the means around their 10% and 90% points. Its count includes its share of the bonds, so a formally empty shell has one too.", "Energies are from the Fermi level, and states are counted down to −12 eV. A shell may have gaps between its marks, so its centre is a mean and needn't be a level. Weight in a distant band can pull a mark far out, and the centre too.", "Densities of states are of both spins, and are converged to about 5%, except beside narrow peaks and in dips. Those at the Fermi level are averaged over about 0.1 eV, so beside a steep edge they take in its tail.", "The empty d shell of Ca is projected on for the shares, and not for the counts.", "The d shell of Ca is wide enough to take in part of the neighbours' states, so its weight at the Fermi level can be too high.", "These states are calculated without spin–orbit coupling, which would split Au 5d."], "caution": "Some of these results are doubtful; see the notes after them.", "structure": {"cell": {"a": 15.175, "b": 4.129, "c": 6.621, "beta": 105.41}, "sites": [["Ca", "2a", 0, 0, 0], ["Ag", "4i", 0.2741, 0, 0.3671], ["Au", "4i", 0.0935, 0, 0.4545], ["Au", "4i", 0.1842, 0, 0.9139], ["Au", "4i", 0.36, 0, 0.812], ["Au", "4i", 0.451, 0, 0.2804]], "relaxed_in": "r²SCAN", "starting_structure": "a calculated one from the Alexandria database"}, "values": {"filled_shells": {"Ag 4d": {"electrons_per_atom": 9.9, "centre_eV": -4.56, "lower_mark_eV": -6.2, "upper_mark_eV": -2.9}, "Au 5d": {"electrons_per_atom": 9.8, "centre_eV": -4.34, "lower_mark_eV": -6.1, "upper_mark_eV": -2.6}}, "states_at_the_fermi_level_per_eV_per_atom": 0.25, "mean_states_per_eV_per_atom_in_ranges_from_the_fermi_level": {"−1.5 to 0 eV": 0.27, "−0.3 to 0 eV": 0.26, "0 to 0.3 eV": 0.26, "0 to 1.5 eV": 0.27}, "shares_at_the_fermi_level_percent": {"Au 5d": 18, "Ca 3d": 11, "Ag 4d": 3, "the rest": 68}, "states_at_the_fermi_level_per_eV_per_atom_of_its_element": {"Ca 3d": 0.3, "Ag 4d": 0.042, "Au 5d": 0.063}}, "ground_state": {"method": "r²SCAN", "program": "our DFT code", "energy_above_hull_meV_per_atom": 38, "magnetic_order": "none"}, "notes_on_the_results": {"notes": ["Within 1.5 eV of the Fermi level the density of states, per eV and atom and averaged over about 0.1 eV, is highest (0.29) at −1.05 eV. Within 1.5 eV of the Fermi level it is lowest (0.25) at +0.05 eV.", "The rest of the states lies in shells that aren't named, such as most elements' outer s, or in no orbital, as between the atoms. At the Fermi level it is so large that the named shells are a poor description. Most metals' empty p shells aren't projected on, so their neighbours' counts and shares take in part of that weight."]}, "run_times": {"this_property": ["Our DFT code, r²SCAN single point with density of states, 2 runs (11 atoms, 486 k-points, 3,179-point k-mesh for the density of states): 2.0 to 2.7 min each on 16 vCPUs (Intel Xeon).", "Of these, the runs added for the analysis of the shells (methods run: r²SCAN) used 32 vCPU-minutes.", "Of these, the runs added for the analysis of the Fermi level (methods run: r²SCAN) used 44 vCPU-minutes.", "A calculation may also rest on runs that weren't added for it."]}}